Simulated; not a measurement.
{"formula": "Ni2Cu3In", "space_group": "P6/mmm", "property": "optical response and colour of a metal", "method": {"name": "r²SCAN", "program": "dft", "known_error": "In our tests on 21 metals, its reflectance near 633 nm missed the measured one by 4 percentage points in the median, but by 19 to 28 in copper, TiN and AuAl₂, and in an earlier test by 38 in VN."}, "notes": ["The spectrum is that of independent particles, without local fields or spin–orbit coupling. The free electrons' damping isn't calculated, but taken as 0.1 eV. The transitions between bands are smeared by 0.1 eV, and their lifetimes, which would smooth peaks and dips, are left out.", "A reflectance is a flat surface's at normal incidence, and the colour is that of its mirror reflection in daylight. They and ε are means over polarisations. The film is free-standing and has that mean ε, and the sunlight is AM1.5G. The sphere is far smaller than the wavelength, and a value for a range is a mean over photon energy. The dip is the lowest clear local minimum from 390 to 750 nm, and its place is only rough.", "r²SCAN puts the filled d bands of Cu too high, so any transitions from them begin too low, in a true metal by some tenths of an eV.", "The lowest plasmon is taken as the first energy at which ε₁ rises through zero with an ε₂ under 2, or under 5 if that zero is sharp. The strongest peak of energy loss can lie far higher. Over 8 eV ε₁ often grazes zero, so the plasmon can be many eV wide, and another zero could have counted. Its energy hasn't been tested against measurement."], "structure": {"cell": {"a": 4.722, "c": 4.1}, "sites": [["Ni", "2c", "1/3", "2/3", 0], ["Cu", "3g", 0.5, 0, 0.5], ["In", "1a", 0, 0, 0]], "relaxed_in": "r²SCAN", "starting_structure": "a calculated one from the Alexandria database"}, "values": {"unscreened_plasma_energy_of_free_electrons_eV": 5.23, "least_unscreened_plasma_energy_over_polarisations_eV": 5.18, "polarisation_of_plasmon_and_onset": "none, as they are those of the mean ε", "lowest_plasmon_eV": 12.34, "interband_onset_eV": null, "reflectance_percent": {"450 nm": 55, "550 nm": 51, "633 nm": 52, "650 nm": 53}, "permittivity_at_633_nm": {"ε1": -3.6, "ε2": 14}, "dip_in_reflectance": {"wavelength_nm": 610, "reflectance_percent": 51}, "interband_ε2": {"0.5 eV": 65, "0.75 eV": 37, "1 eV": 38, "1.25 eV": 23, "1.5 eV": 14, "2 eV": 14, "3 eV": 11, "5 eV": 8.5}, "plasmonic_quality_−ε1/ε2_at_633_nm": 0.25, "colour_CIELAB": {"L*": 77, "a*": 0, "b*": -3, "C*": 3}, "sunlight_absorbed_by_an_opaque_piece_percent": 36, "daylight_through_a_10_nm_film_percent": 29, "width_of_hyperbolic_range_eV": 0.0, "absorption_of_a_small_sphere_in_water_um2_per_um3": {"400 to 700 nm": 19, "700 to 1350 nm": 5.8}, "mean_interband_ε2_from_800_to_2500_nm": 32}, "ground_state": {"method": "r²SCAN", "program": "dft", "energy_above_hull_meV_per_atom": 93, "magnetic_order": "none"}, "notes_on_the_results": {"notes": ["The free electrons' plasma energy is 5.23 eV (5.3 across c and 5.2 along c). The mean ε₁ first rises through zero at 4.31 eV, but with an ε₂ of 6.6 that is too damped to count as a plasmon. The lowest zero that is sharp, or has little loss, is the plasmon at 12.34 eV.", "Up to 8 eV, the mean ε₂ of the transitions between bands has a local peak of 9.6 at 4.8 eV. It is already over 1 at 0.3 eV, the lowest energy that is looked at, so no onset is given. A clear window, in which it stays under 1 just above the plasmon, is looked for only where the plasmon lies under 5 eV.", "At 633 nm, by axis, ε is −5.5 + 18i across c and 0.11 + 8.1i along c. Depending on the polarisation, it reflects 58% across c and 38% along c, a contrast of 20 points.", "Between 0.5 and 5 eV, a small sphere of it in water absorbs with its most prominent peak at 4.15 eV, where its cross-section for each volume is 59 μm² per μm³ and ε is −1.1 + 6.6i. The sphere's plasmon needs ε₁ near −3.5 and a small ε₂.", "From 1.96 eV to 2.59 eV, ε₁ is negative for one polarisation and positive for another, and that is the widest of several such stretches. But to count as hyperbolic it has to be larger in size than ε₂ in both, and no such range is 0.05 eV wide. Within that stretch it comes nearest at 2.36 eV, where ε is −4.5 + 16i across c and 2.7 + 13i along c."]}, "run_times": {"this_property": ["r²SCAN single point with independent-particle optics (6 atoms, 891 k-points, 91 bands, k·p interpolation between the k-points): 37 s on 4 vCPUs (AMD EPYC)."]}}